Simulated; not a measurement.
{"formula": "CaLaIrCu", "space_group": "Amm2", "property": "electric field gradients and quadrupole couplings", "method": {"name": "r²SCAN", "program": "dft", "known_error": "These runs use's own PAW data, which differ from the ground state's."}, "notes": ["The gradients are for atoms at rest. Vzz is the tensor's principal value of largest size. A coupling is the size of eQVzz/h, for the isotope's tabulated quadrupole moment Q (Stone, IAEA, INDC(NDS)-0833, 2021).", "Spin–orbit coupling is left out, which can move the gradients at and beside Ir. In our tests it moved some heavy elements' by next to nothing, and Bi's in Bi₂Se₃ by over half."], "caution": "Some of these results are doubtful; see the notes after them.", "structure": {"cell": {"a": 4.123, "b": 4.085, "c": 11.168}, "sites": [["Ca", "2a", 0, 0, 0], ["La", "2b", 0.5, 0, 0.2795], ["Ir", "2a", 0, 0, 0.7135], ["Cu", "2b", 0.5, 0, 0.574]], "relaxed_in": "r²SCAN", "starting_structure": "a calculated one from the Open Quantum Materials Database"}, "values": {"sites": {"Ca": {"Vzz_1e21_V_per_m2": 1.49, "asymmetry": 0.53, "isotope": "43Ca", "quadrupole_coupling_size_MHz": 1.47, "highest_NQR_line_MHz": 0.306}, "La": {"Vzz_1e21_V_per_m2": -4.12, "asymmetry": 0.9, "isotope": "139La", "quadrupole_coupling_size_MHz": 20.5, "highest_NQR_line_MHz": 4.01}, "Ir": {"Vzz_1e21_V_per_m2": -17.2, "asymmetry": 0.92, "Vzz_axis": "along c", "isotope": "191Ir", "quadrupole_coupling_size_MHz": 340, "highest_NQR_line_MHz": 193}, "Cu": {"Vzz_1e21_V_per_m2": -4.6, "asymmetry": 0.97, "isotope": "63Cu", "quadrupole_coupling_size_MHz": 24.5, "highest_NQR_line_MHz": 14.0}}}, "ground_state": {"method": "r²SCAN", "program": "dft", "energy_above_hull_meV_per_atom": 4, "magnetic_order": "none"}, "notes_on_the_results": {"notes": ["By Löwdin's projections in the DFT code, Ir's d orbitals hold 8.27 electrons, and dxy + dx²−y² − (dxz + dyz)/2 − dz² is +0.01, with z along the axis of Vzz. These counts move charge from anions to cations, so they compare only between sites with like neighbours, and to about 0.03 electron. A positive imbalance makes Vzz more positive, but uneven p orbitals, which aren't counted, often outweigh it.", "The gradient at Ir is less sure than the known error says.", "At Ca, La and Cu, a coarser mesh of k-points may change the gradient by up to a quarter, or by 0.04 × 10²¹ V/m² where it is small.", "Where the asymmetry is near 1, Vzz's sign and axis say little."]}, "run_times": {"this_property": ["r²SCAN single point with electric field gradients (4 atoms, 11,172 k-points): 98 s on 16 vCPUs (Intel Xeon).", "r²SCAN single point with electric field gradients on a coarser k-mesh as a check (4 atoms, 4,200 k-points): 2.6 min on 4 vCPUs (Intel Xeon).", "r²SCAN single point (4 atoms, 2,304 k-points): 65 s on 4 vCPUs (AMD EPYC).", "Together these used 41 vCPU-minutes."]}}